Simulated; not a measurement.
{"formula": "Ca(AsF6)2", "space_group": "P-4m2", "property": "second-order optical susceptibility", "method": {"name": "r²SCAN perturbation theory to third order, for the electrons at low frequency with the ions held, on the structure from r²SCAN+rVV10", "program": "The DFT code, with our own scripts for the figures over directions", "known_error": "In our tests on 17 crystals with gaps over 1.5 eV in r²SCAN, a main entry was typically 15% from the one measured with infrared light and at worst 3 times it, in NaNO₂, and small entries were far rougher."}, "notes": ["The response has local fields but no excitons, and keeps r²SCAN's own gap, which is about 6.4 eV on its k-mesh, though a mesh can miss the band edges.", "d is half of χ⁽²⁾, in Voigt's notation with x, y and z along a, b and c. Symmetry, and Kleinman's at low frequency, gives the entries that aren't listed, and all change sign in the inverted crystal.", "A powder's d is Kurtz and Perry's root mean square over orientations, which ignores phase matching. The largest d is a size, without its sign.", "Miller's ratio is the powder's d over the cube of the mean linear susceptibility.", "A direction in square brackets is a lattice vector's.", "The remaining notes are on the crystal's structure and ground state.", "The gap of a halide in r²SCAN+rVV10 is typically 25 to 35% too narrow, by our tests."], "caution": "Some of these results are doubtful; see the notes after them.", "values": {"powder_d_pm_per_V": 0.27, "largest_d_with_pump_and_harmonic_polarised_alike_pm_per_V": 0.37, "light_polarised_for_that_d": "along [201]", "d_pm_per_V": {"d31": -0.32}, "refractive_indices_for_light_polarised": {"across c": 1.392, "along c": 1.389}, "miller_ratio_pm_per_V": 0.328}, "structure": {"cell": {"a": 5.281, "c": 7.47}, "sites": [["Ca", "1a", 0, 0, 0], ["As", "2g", 0, 0.5, 0.2522], ["F", "2g", 0, 0.5, 0.0123], ["F", "2g", 0, 0.5, 0.4778], ["F", "8l", 0.2269, 0.2619, 0.2347]], "relaxed_in": "r²SCAN+rVV10", "starting_structure": "a calculated one from the Materials Project"}, "ground_state": {"method": "r²SCAN+rVV10", "program": "dft", "energy_above_hull_meV_per_atom": 42, "magnetic_order": "none"}, "notes_on_the_results": {"notes": ["A vibration at Γ is imaginary, at 77i cm⁻¹, so in r²SCAN+rVV10 the crystal would distort, unless zero-point motion or heat holds it. The values are for the structure as it stands.", "The remaining notes are on the crystal's structure and ground state.", "The crystal lies 42 meV per atom above another structure of this formula, one built by analogy with a form of MnAs₂F₁₂, in space group I-42d."]}, "run_times": {"this_property": ["r²SCAN DFPT Raman tensors and χ⁽²⁾ with their ground state (15 atoms, 3×3×3 k-mesh, 48-point k-mesh for the density and further k-points of its own for the field's response): 18 s on 16 vCPUs (AMD EPYC)."]}}